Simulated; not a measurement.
{"formula": "AlO(OH)", "space_group": "Pmn2_1", "property": "Bader charges", "method": {"name": "r²SCAN, with Bader's analysis of the density", "program": "our DFT code", "known_error": "In our tests on over 100 crystals, our DFT code's and VASP's mean charges of an element differed by 0.01 e in the median, and by about 0.3 e at most, in perchlorates, where our DFT code's match a calculation with all the electrons."}, "notes": ["Sites are numbered by element in the order of the structure's list, and are given only where an element's atoms differ by 0.05 e or more.", "A Bader charge is not an oxidation state: in a salt it's usually smaller, and in an alloy it also counts how the atoms share the space.", "Our own script averages the atoms' charges, and gives any maximum of the density on a bond between two like atoms of a non-metal or metalloid to those atoms.", "The remaining notes are on the crystal's structure and ground state.", "The measured crystal that matches it was made under high pressure, and may be only metastable at normal pressure.", "A real form can lie above another if it is made at high pressure or temperature. DFT can also misrank two forms, as r²SCAN puts rutile above anatase, and hcp Co above bcc.", "The gap in r²SCAN is typically 20 to 30% too narrow, by our tests."], "structure": {"cell": {"a": 2.832, "b": 4.226, "c": 4.715}, "sites": [["Al", "2a", 0, 0.2235, 0], ["O", "2a", 0, 0.0008, 0.3413], ["O", "2a", 0, 0.5009, 0.6454], ["H", "2a", 0, 0.3068, 0.5176]], "relaxed_in": "r²SCAN", "starting_structure": "a measured one from the Crystallography Open Database"}, "values": {"mean_charges_e": {"Al": 2.59, "O": -1.61, "H": 0.63}, "charges_of_unlike_sites_e": {"O1": -1.66, "O2": -1.56}, "mean_basin_volumes_Å3": {"Al": 3.2, "O": 12.0, "H": 1.1}}, "ground_state": {"method": "r²SCAN", "program": "our DFT code", "energy_above_hull_meV_per_atom": 26, "magnetic_order": "none"}, "notes_on_the_results": {"notes": ["The remaining notes are on the crystal's structure and ground state.", "The crystal lies 26 meV per atom above another structure of this formula, a measured one (COD 9005758) in space group Pnma."]}, "run_times": {"this_property": ["Our DFT code, r²SCAN single point with Bader charges (8 atoms, 672 k-points): 10 s on 4 vCPUs (AMD EPYC)."]}}